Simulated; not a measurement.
{"guest": "W", "face": "tetragonal WSi₂(112)", "about": "W in place of Si, from the face inwards. That bears on whether it gathers at the face of a growing film of WSi2, or is buried in it. The face was cut from the crystal with a = 3.23, c = 7.86 Å, with Si outermost. Its outer atoms shift off their symmetric places, in patterns that lie within 0.02 eV a cell of one another.", "method": "Plane-wave PAW DFT in VASP 6.6.1, with its usual datasets at 450 eV. rev-vdW-DF2 made the structures, from the proposals of the learned potential PET-MAD. RPBE, BEEF-vdW and r²SCAN+rVV10 are single points on those, with all lengths scaled to each one's own lattice. The face is an ideal one, in a small cell with no other defect, and energies are electronic unless they say otherwise. The slab is W20Si48, 10.4 Å thick with its lowest 20 atoms held, in a cell of 0.83 nm² by 24 Å. Its k-mesh is 3×2 shifted for structures and 4×4 shifted for energies, which are extrapolated from a Gaussian smearing of 0.2 eV, and have a dipole correction. The slab's runs have no spin, and each state was tested for a magnet from one start in rev-vdW-DF2. Against rev-vdW-DF2's, lengths are +0.5% in RPBE, +0.0% in BEEF-vdW, -0.6% in r²SCAN+rVV10. The guest is counted from solid W, and the atom that it replaces from solid Si, which needn't be in equilibrium with this compound.", "search": "One Si atom was replaced in each of 4 of its planes. At each site, PET-MAD relaxed 32 starts up to 1.5 Å off the site, and DFT the lowest one or two that stayed within 2.4 Å of it and left the other atoms on theirs. Any structure in which whole planes of the film had slid was set aside, even if lower, since these values are for the unfaulted film. The guest may be lower between the atoms, on top of the face, or where a neighbour has filled the site, none of which is sought here, and nor is any barrier.", "known_errors": ["Our check against measurements, mostly quoted ones, had only lone atoms in pure metals, with no halogen and only two on a lattice site. It added the interstitials' zero-point energies. For the deepest H's energy against the enthalpy of solution in the bulk, in 14 cases (H), rev-vdW-DF2 was off by a mean 0.11 eV (24% of their mean size), and by 21% in the changes between them, which met our mark. The first figure is 42% in RPBE, 52% in BEEF-vdW and 23% in r²SCAN+rVV10. For the face's state against the deepest, beside the enthalpy of segregation, in 15 cases (C, S, Si and H), rev-vdW-DF2 was off by a mean 0.29 eV (23% of their mean size), and by 56% in the changes between them, which missed our mark. The first figure is 25% in RPBE, 25% in BEEF-vdW and 30% in r²SCAN+rVV10. Those on a lattice site were off by 0.70 eV (50%) and 0.75 eV (79%), against measurements that we had marked beforehand as weak.", "In random samples, the differences between a case's states and tops moved by a mean 0.01 eV (1% of their mean size) and at most 0.10 eV, in 174 cases, with two more k-points each way in rev-vdW-DF2. Lone atoms' formation energies then moved by a mean 0.01 eV (1% of their mean size) and at most 0.14 eV, in 171 cases. The Bader charges' grid wasn't tested.", "Our DFT code, a second code with its own datasets, differed on the energies between states and tops by a mean 0.02 eV (1% of their mean size) and at most 0.14 eV, in 122 cases, and in r²SCAN+rVV10 by a mean 0.02 eV (1% of their mean size) and at most 0.15 eV, in 122 cases. It didn't repeat the formation energies.", "On lattice sites, a larger slab moved those differences in rev-vdW-DF2 by a mean 0.11 eV (13% of their mean size) and at most 0.53 eV, in 18 cases, and the formation energies by a mean 0.09 eV (5% of their mean size) and at most 0.59 eV, in 20 cases.", "Between the atoms, a larger slab moved those differences in rev-vdW-DF2 by a mean 0.08 eV (4% of their mean size) and at most 0.37 eV, in 9 cases, and the formation energies by a mean 0.05 eV (4% of their mean size) and at most 0.20 eV, in 9 cases.", "With three times the starts, on the same potential, 1 of 119 states and 1 of 15 tops were new or over 0.05 eV lower."], "sites": [{"site_under_the_outermost_atoms_Å": 0.0, "the_guest_lies": "in the site", "formation_energy_eV": {"rev-vdW-DF2": 2.54, "RPBE": 2.42, "BEEF-vdW": 2.44, "r²SCAN+rVV10": 2.68, "range": "0.26 eV, 10% of their mean size", "signs": "agree"}, "energy_over_that_at_4.4_Å_eV": {"rev-vdW-DF2": 0.24, "RPBE": 0.16, "BEEF-vdW": 0.11, "r²SCAN+rVV10": 0.15, "range": "0.13 eV, 79% of their mean size", "signs": "agree"}, "in_rev-vdW-DF2": {"move_off_the_site_Å": 0.09, "height_over_the_clean_face's_outermost_atoms_Å": 0.02, "nearest_neighbours_Å": {"Si": [2.56, 2.57, 2.57, 2.96, 2.97], "W": [2.58, 2.62]}, "bader_charge_e": 0.23, "largest_move_of_a_film_atom_Å": 0.17, "it_and_its_neighbours_Å": "W 0.00 0.00 0.02; Si -2.25 1.17 -0.35; Si 2.25 1.17 -0.35; Si 0.00 -0.02 -2.54; W 0.00 2.23 -1.27; W 0.00 -2.30 -1.23; Si -2.26 -1.07 -1.56; Si 2.27 -1.07 -1.56"}}, {"site_under_the_outermost_atoms_Å": 0.5, "the_guest_lies": "in the site", "formation_energy_eV": {"rev-vdW-DF2": 2.09, "RPBE": 1.98, "BEEF-vdW": 2.03, "r²SCAN+rVV10": 2.21, "range": "0.23 eV, 11% of their mean size", "signs": "agree"}, "energy_over_that_at_4.4_Å_eV": {"rev-vdW-DF2": -0.2, "RPBE": -0.28, "BEEF-vdW": -0.3, "r²SCAN+rVV10": -0.32, "range": "0.12 eV, 44% of their mean size", "signs": "agree"}, "in_rev-vdW-DF2": {"move_off_the_site_Å": 0.51, "height_over_the_clean_face's_outermost_atoms_Å": -0.06, "nearest_neighbours_Å": {"Si": [2.45, 2.47, 2.6, 2.61], "W": [2.66, 2.72, 3.04]}, "bader_charge_e": 0.07, "largest_move_of_a_film_atom_Å": 0.38, "it_and_its_neighbours_Å": "W 0.00 0.00 -0.06; Si -1.92 -1.50 0.10; Si 1.98 -1.47 0.06; Si 0.02 -2.23 -1.39; Si 0.02 2.02 -1.71; W -2.25 0.84 -1.22; W 2.30 0.85 -1.23; W 0.02 -0.23 -3.09"}}, {"site_under_the_outermost_atoms_Å": 2.5, "the_guest_lies": "in the site", "formation_energy_eV": {"rev-vdW-DF2": 1.97, "RPBE": 1.95, "BEEF-vdW": 2.01, "r²SCAN+rVV10": 2.13, "range": "0.18 eV, 9% of their mean size", "signs": "agree"}, "energy_over_that_at_4.4_Å_eV": {"rev-vdW-DF2": -0.33, "RPBE": -0.31, "BEEF-vdW": -0.32, "r²SCAN+rVV10": -0.4, "range": "0.09 eV, 26% of their mean size", "signs": "agree"}, "in_rev-vdW-DF2": {"move_off_the_site_Å": 0.28, "height_over_the_clean_face's_outermost_atoms_Å": -2.38, "nearest_neighbours_Å": {"Si": [2.56, 2.66, 2.7, 2.72, 2.82, 2.97, 3.04], "W": [2.57, 2.61, 2.62, 2.72, 2.85]}, "bader_charge_e": 0.28, "largest_move_of_a_film_atom_Å": 0.51, "it_and_its_neighbours_Å": "W 0.00 0.00 -2.38; Si -2.09 -1.14 -1.43; W -2.10 1.25 -3.17; W 0.26 2.30 -1.19; W 0.26 -2.31 -1.16; Si 0.27 -2.26 -3.76; Si 0.71 -0.06 0.22; Si 0.24 2.32 -3.78; W 0.25 0.05 -5.09; Si 2.51 -1.05 -1.65; W 2.49 1.16 -3.13; Si -1.94 1.19 -0.47; Si -2.02 -1.07 -4.38"}}, {"site_under_the_outermost_atoms_Å": 4.4, "the_guest_lies": "in the site", "formation_energy_eV": {"rev-vdW-DF2": 2.3, "RPBE": 2.26, "BEEF-vdW": 2.33, "r²SCAN+rVV10": 2.53, "range": "0.27 eV, 11% of their mean size", "signs": "agree"}, "in_rev-vdW-DF2": {"move_off_the_site_Å": 0.59, "height_over_the_clean_face's_outermost_atoms_Å": -3.83, "nearest_neighbours_Å": {"W": [2.5, 2.59, 2.78, 2.79, 3.21], "Si": [2.64, 2.64, 2.67, 2.8, 2.8, 2.85, 3.0]}, "bader_charge_e": 0.26, "largest_move_of_a_film_atom_Å": 0.45, "it_and_its_neighbours_Å": "W 0.00 0.00 -3.83; W 0.00 2.38 -3.07; W 0.00 -2.50 -3.14; Si 2.29 -1.30 -3.81; Si -2.30 -1.30 -3.81; Si 0.00 -0.06 -1.16; W 2.26 1.02 -5.09; W -2.26 1.02 -5.09; Si 2.25 1.02 -2.51; Si -2.26 1.02 -2.51; Si 0.00 2.12 -5.74; Si 0.00 -2.33 -5.72; W 0.00 -0.11 -7.03"}}], "run_times": ["rev-vdW-DF2 single points on a crystal at several volumes in VASP, 3 runs (1 to 3 atoms): 327 to 403 s each on 16 vCPUs (AMD EPYC, Intel Xeon).", "RPBE single points on a crystal at several volumes in VASP, 3 runs (1 to 3 atoms): 21 to 76 s each on 16 vCPUs (AMD EPYC, Intel Xeon).", "BEEF-vdW single points on a crystal at several volumes in VASP, 3 runs (1 to 3 atoms): 228 to 552 s each on 16 vCPUs (AMD EPYC, Intel Xeon).", "r²SCAN+rVV10 single points on a crystal at several volumes in VASP, 3 runs (1 to 3 atoms): 94 to 367 s each on 16 vCPUs (AMD EPYC).", "a search with the learned potential PET-MAD, 5 runs (68 atoms): 53 to 108 s each on 16 vCPUs (AMD EPYC, Intel Xeon).", "rev-vdW-DF2 relaxation of a slab in VASP, with the learned potential PET-MAD choosing the steps, 8 runs (68 atoms): 510 to 1,373 s each on 16 vCPUs (AMD EPYC, Intel Xeon).", "rev-vdW-DF2 single point on a slab in VASP, with Bader's charges by critic2, 5 runs (68 atoms): 394 to 651 s each on 16 vCPUs (AMD EPYC).", "RPBE, BEEF-vdW and r²SCAN+rVV10 single points on a slab in VASP, 5 runs (68 atoms): 2,724 to 4,246 s each on 16 vCPUs (AMD EPYC).", "rev-vdW-DF2 test for spin in VASP, 5 runs (68 atoms): 745 to 1,275 s each on 16 vCPUs (AMD EPYC, Intel Xeon)."]}